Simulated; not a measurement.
{"formula": "TlCo3O6", "space_group": "C2/m", "property": "band gap", "method": {"name": "HSE06, without phonons or spin–orbit coupling, but for the values that name the coupling", "program": "dft", "known_error": "In our tests on eight compounds of Cr, Fe, Co or Ni without moments, HSE06's gap was always wider than the measured one, by 0.5 to 2.3 eV, about as much as it lay above plain r²SCAN's."}, "notes": ["If this gap lies between the filled and the empty d levels of Co, HSE06 may overstate it, since in pyrite it sets such levels over 1 eV farther apart than GW does (Zhang and Jiang, 2021, Front. Chem. 9, 747972).", "HSE06's band edges were sought on its k-mesh, at points where the ground state's bands lie at or near their edges, and where its own levels pointed to a narrower gap. So a place that symmetry doesn't fix is usually taken from those bands, and is only rough.", "Coordinates of k are in the reciprocal axes of the conventional cell."], "values": {"band_gap_eV": 2.47, "gap_type": "indirect", "valence_top_at": "near k = (0.26, 0.38, 0.4)", "conduction_bottom_at": "near k = (0.26, 1, 0.26)", "least_direct_gap_eV": 2.62, "least_direct_gap_at": "near k = (0.25, 0.83, 0.25)", "band_gap_with_spin_orbit_eV": 2.48}, "structure": {"cell": {"a": 4.865, "b": 8.405, "c": 5.675, "beta": 107.53}, "sites": [["Tl", "2a", 0, 0, 0], ["Co", "2d", 0, 0.5, 0.5], ["Co", "4h", 0, 0.1662, 0.5], ["O", "4i", 0.2221, 0, 0.6849], ["O", "8j", 0.2369, 0.3384, 0.6851]], "relaxed_in": "r²SCAN+U (U = 2.3 eV on Co)", "starting_structure": "a calculated one, made by putting other elements into a structure from the Materials Project or the Crystallography Open Database and relaxing it with the learned potential PET-OMat"}, "ground_state": {"method": "r²SCAN+U", "program": "dft", "energy_above_hull_meV_per_atom": 44, "band_gap_eV": 1.43, "band_gap_with_spin_orbit_eV": 1.45, "magnetic_order": "none"}, "notes_on_the_results": {"notes": ["The gap with spin–orbit coupling is HSE06's, plus the 0.01 eV that the coupling adds to the gap in r²SCAN on this structure."]}, "run_times": {"this_property": ["HSE06 single point with band energies (10 atoms, 180 k-points, bands at 7 k-points): 30 s on 16 vCPUs (AMD EPYC).", "r²SCAN single point, 2 runs (10 atoms): 7 s (100 k-points) and 14 s (360 k-points) on 4 vCPUs (Intel Xeon).", "r²SCAN single point with band energies (10 atoms, 192 k-points, bands at 338 k-points): 8 s on 16 vCPUs (AMD EPYC).", "r²SCAN single point with band energies (10 atoms, 192 k-points, bands at 70 k-points): 14 s on 4 vCPUs (Intel Xeon).", "r²SCAN+SOC single point with band energies (10 atoms, 180 k-points, with a search for the band edges over many further k-points): 10 s on 16 vCPUs (AMD EPYC).", "Together these used 15 vCPU-minutes.", "Of these, the runs added for a hybrid functional (methods run: HSE06) used 8.0 vCPU-minutes.", "Of these, the runs added for a study of the band edges with spin–orbit coupling (methods run: r²SCAN, r²SCAN+SOC) used 7.1 vCPU-minutes.", "A calculation may also rest on runs that weren't added for it."]}}